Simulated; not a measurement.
{"formula": "Na2Mg(CO3)2", "space_group": "R-3", "property": "relaxed structure and ground state", "method": {"name": "LDA", "program": "dft", "in_general": "The crystal is relaxed with density functional theory in a plane-wave PAW code, using LDA, the local density approximation, with spin. DFT starts from a learned potential's guess (PET-MAD or PET-OMat) where that lies near the starting structure, and from the starting structure too where the guess goes far. A few collinear magnetic orders are tried wherever a moment survives, and the relaxation keeps the starting symmetry unless such an order lowers it. All this is at 0 K, for perfectly ordered crystals, without zero-point energy, spin–orbit coupling, a Hubbard U or long-range dispersion forces.", "caveats": ["Its PAW files were made for PBE, and in tests two programs' LDA formation energies typically differed by 0.01 eV per atom, and by 0.02 in oxides."]}, "structure": {"cell": {"a": 4.869, "c": 15.86}, "sites": [["Na", "6c", 0, 0, 0.1966], ["Mg", "3a", 0, 0, 0], ["C", "6c", 0, 0, 0.41], ["O", "18f", 0.0421, 0.4455, 0.2554]], "relaxed_in": "LDA", "starting_structure": "a measured one from the Crystallography Open Database", "before_relaxation": {"space_group": "R-3", "cell": {"a": 4.942, "c": 16.406}, "sites": [["Na", "6c", 0, 0, 0.196], ["Mg", "3a", 0, 0, 0], ["C", "6c", 0, 0, 0.41], ["O", "18f", 0.0403, 0.4657, 0.2567]]}}, "values": {"volume_Å3_per_atom": 9.87, "density_g_per_cm3": 2.91, "formation_energy_eV_per_atom": -2.162, "band_gap_eV": 4.45, "least_direct_gap_eV": 4.64, "magnetic_order": "none"}, "measured": ["Measured at an unlisted temperature: a = 4.942 Å and c = 16.406 Å (American Mineralogist 58, 211, 1973; COD 9000298). The relaxed volume is 6.2% smaller. In the measured cell, the relaxed fractional coordinates put every atom within 0.11 Å of its measured place."], "notes_on_the_results": {"notes": ["Relaxed Na₂Mg(CO₃)₂: space group R-3, 11 atoms in the primitive cell, 9.87 Å³ per atom, 2.91 g/cm³", "Neighbours: Na has 6 O (3 at 2.27 and 3 at 2.49 Å) [3 more O at 2.96 Å]. Mg has 6 O at 2.04 Å [MgO₆ octahedron]. C has 3 O at 1.28 Å. O has 1 C at 1.28 Å, 1 Mg at 2.04 Å and 2 Na at 2.27 and 2.49 Å. The shortest Na–Na distance is 2.97 Å and Na–Mg 3.12 Å.", "Formation energy: −2.162 eV per atom, from bcc Na (space group Im-3m), hcp Mg (space group P6_3/mmc), graphite (space group P6_3/mmc) and O₂ molecules.", "Magnetism: no moments survive from a start with parallel spins.", "Band gap (LDA): 4.45 eV, indirect, from the zone-boundary point k = (0.5, 0, 0.5) to Γ. The least direct gap is 4.64 eV, at Γ. Here k is in the reciprocal axes of the conventional cell."]}, "run_times": {"this_calculation": ["LDA single point, 2 runs (11 atoms): 7 s (98 k-points, spin-polarised) and 8 s (432 k-points) on 4 vCPUs (Intel Xeon).", "LDA relaxation (11 atoms, 98 k-points, 8 steps): 8 s on 4 vCPUs (Intel Xeon).", "LDA single point with band energies, 2 runs (11 atoms, 98 k-points): 6 s (bands at 31 k-points) and 8 s (bands at 139 k-points) on 4 vCPUs (Intel Xeon).", "Together these used 2.5 vCPU-minutes."]}}